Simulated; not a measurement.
{"formula": "Ca3Mg2Al7", "space_group": "R-3m", "property": "relaxed structure and formation energy", "method": {"name": "r²SCAN", "program": "dft", "known_error": "On alloys and other crystals with few anions or none in our tests, it missed measured formation enthalpies by 0.05 eV per atom and volumes by 1.5% on average. Its competing phases and elements may have used any of our builds. Put on one zero, their energies agreed within 0.13 meV per atom in nine of ten, but about one magnetic run in fifty ended in another state."}, "notes": ["A learned potential took the relaxation's first steps, and DFT finished it. No distortion of lower symmetry was looked for, except any that an order of spins or orbitals brings, so the crystal may be unstable against one.", "The hull is built from a list of measured and predicted phases of these elements, in the same method. Most of those were relaxed by a learned potential and then loosely by DFT, which in a few left the potential's cell as it was.", "The states at the Fermi level are averaged over about 0.1 eV.", "A label such as Ca1 counts that element's sites, in the structure's order.", "The formation energy is relative to fcc Ca, hcp Mg and fcc Al.", "Our list of phases has no other structure of this formula, so none was compared."], "values": {"formation_energy_eV_per_atom": -0.253, "energy_above_hull_meV_per_atom": 22, "cohesive_energy_eV_per_atom": 3.15, "band_gap_eV": 0.0, "states_at_fermi_level_per_eV_per_atom": 0.39, "unenhanced_sommerfeld_coefficient_mJ_per_K2_per_mol_of_atoms": 0.93, "density_g_per_cm3": 2.32, "volume_Å3_per_atom": 21.38, "magnetic_order": "none", "dimensions_of_bonding": 3, "is_polar": false, "nearest_neighbours_Å": {"Al–Al": 2.77, "Mg–Al": 2.85, "Ca–Al": 3.24, "Ca–Mg": 3.29}, "neighbours": {"Ca1": "6 Mg at 3.29 Å, 12 Al at 3.69 Å and 2 Ca at 3.88 Å", "Ca2": "12 Al (6 at 3.24, 3 at 3.30 and 3 at 3.36 Å) and 4 Ca (3 at 3.56 and 1 at 3.88 Å)", "Mg": "6 Al (3 at 2.85 and 3 at 2.88 Å), 3 Ca at 3.29 Å and 3 Mg at 3.29 Å", "Al1": "6 Al at 2.77 Å and 6 Ca at 3.36 Å [icosahedron]", "Al2": "5 Al (1 at 2.77, 2 at 2.80 and 2 at 2.90 Å), 2 Mg at 2.85 and 2.88 Å and 5 Ca (2 at 3.24, 1 at 3.30 and 2 at 3.69 Å) [icosahedron]"}, "lowest_mixture_of_other_formulas": [{"formula": "CaAl2", "space_group": "Fd-3m", "share_of_atoms": 0.75, "formation_energy_eV_per_atom": -0.363, "structure_is_from": "the Materials Project"}, {"formula": "Mg3Al2", "space_group": "P4_132", "share_of_atoms": 0.208, "formation_energy_eV_per_atom": -0.018, "structure_is_from": "OQMD"}, {"formula": "Mg", "share_of_atoms": 0.042}], "energy_above_that_mixture_meV_per_atom": 22}, "structure": {"cell": {"a": 5.705, "c": 27.305}, "sites": [["Ca", "3a", 0, 0, 0], ["Ca", "6c", 0, 0, 0.1421], ["Mg", "6c", 0, 0, 0.3347], ["Al", "3b", 0, 0, 0.5], ["Al", "18h", 0.1638, 0.8362, 0.2476]], "relaxed_in": "r²SCAN", "before_relaxation": {"source": "a calculated one from the Alexandria database", "space_group": "R-3m", "cell": {"a": 5.705, "c": 27.643}, "sites": [["Ca", "3a", 0, 0, 0], ["Ca", "6c", 0, 0, 0.1426], ["Mg", "6c", 0, 0, 0.3347], ["Al", "3b", 0, 0, 0.5], ["Al", "18h", 0.1638, 0.8362, 0.2475]]}}, "notes_on_the_results": {"notes": ["The relaxed crystal is itself among the listed phases, one from Alexandria.", "No moments survive from a start with parallel spins."]}, "run_times": {"relaxation_and_ground_state": ["The learned potential PET-MAD, first guess at the structure, which DFT may not use (12 atoms): 9 s on 4 vCPUs (AMD EPYC).", "r²SCAN single point, 4 runs (12 atoms): from 8 s (196 k-points, light settings) to 16 s (196 k-points, spin-polarised, light settings) on 4 vCPUs (AMD EPYC), summing to 47 s.", "r²SCAN relaxation (12 atoms, 196 k-points, 4 steps): 8 s on 16 vCPUs (AMD EPYC).", "r²SCAN single point with band energies (12 atoms, 196 k-points, bands at 98 k-points): 8 s on 16 vCPUs (AMD EPYC).", "Together these used 8.0 vCPU-minutes."]}}